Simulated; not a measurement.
{"formula": "Sr2Ca3Au4", "space_group": "P2_1/c", "property": "relaxed structure and formation energy", "method": {"name": "r²SCAN", "program": "dft", "known_error": "On alloys and other crystals with few anions or none in our tests, it missed measured formation enthalpies by 0.05 eV per atom and volumes by 1.5% on average. Its competing phases and elements may have used any of our builds. Put on one zero, their energies agreed within 0.13 meV per atom in nine of ten, but about one magnetic run in fifty ended in another state."}, "notes": ["A learned potential took the relaxation's first steps, and DFT finished it. No distortion of lower symmetry was looked for, except any that an order of spins or orbitals brings, so the crystal may be unstable against one.", "The values with spin–orbit coupling rest on a further run, with no atom moved. All the others leave it out.", "The hull is built from a list of measured and predicted phases of these elements, in the same method. Most of those were relaxed by a learned potential and then loosely by DFT, which in a few left the potential's cell as it was.", "In our tests the cohesive energies of 22 transition metals missed by 0.4 eV per atom on average, and a compound carries its elements' errors in proportion.", "The states at the Fermi level are averaged over about 0.1 eV.", "A label such as Ca1 counts that element's sites, in the structure's order.", "The formation energy is relative to fcc Sr (ferromagnetic in r²SCAN, unlike the real metal; the moments lower that metal by about 8 meV per Sr atom), fcc Ca and fcc Au.", "Our list of phases has no other structure of this formula, so none was compared."], "values": {"formation_energy_eV_per_atom": -0.801, "energy_above_hull_meV_per_atom": 0, "cohesive_energy_eV_per_atom": 3.42, "band_gap_eV": 0.0, "states_at_fermi_level_per_eV_per_atom": 0.51, "unenhanced_sommerfeld_coefficient_mJ_per_K2_per_mol_of_atoms": 1.2, "density_g_per_cm3": 7.17, "volume_Å3_per_atom": 27.9, "magnetic_order": "none", "formation_energy_with_spin_orbit_eV_per_atom": -0.81, "band_gap_with_spin_orbit_eV": 0.0, "states_at_fermi_level_with_spin_orbit_per_eV_per_atom": 0.53, "dimensions_of_bonding": 3, "is_polar": false, "nearest_neighbours_Å": {"Au–Au": 2.89, "Ca–Au": 3.03, "Sr–Au": 3.26}, "neighbours": {"Sr": "7 Au at 3.26 to 3.63 Å, 4 Ca at 3.80 to 3.93 Å and 3 Sr (1 at 4.13 and 2 at 4.17 Å)", "Ca1": "6 Au (2 at 3.16, 2 at 3.20 and 2 at 3.23 Å), 4 Ca at 3.58 Å and 4 Sr (2 at 3.80 and 2 at 3.81 Å)", "Ca2": "6 Au at 3.03 to 3.11 Å, 2 Ca at 3.58 Å and 2 Sr at 3.86 and 3.93 Å", "Au1": "1 Au at 2.89 Å, 5 Ca at 3.06 to 3.20 Å and 3 Sr (1 at 3.26, 1 at 3.37 and 1 at 3.45 Å)", "Au2": "1 Au at 2.98 Å, 4 Ca at 3.03 to 3.23 Å and 4 Sr at 3.29 to 3.63 Å"}, "lowest_mixture_of_other_formulas": [{"formula": "Ca3Au2", "space_group": "R-3", "share_of_atoms": 0.556, "formation_energy_eV_per_atom": -0.747, "structure_is_by_analogy": true}, {"formula": "SrAu", "space_group": "P2_1/m", "share_of_atoms": 0.444, "formation_energy_eV_per_atom": -0.822, "structure_is_from": "the Materials Project"}], "energy_above_that_mixture_meV_per_atom": -21}, "structure": {"cell": {"a": 8.179, "b": 8.147, "c": 7.989, "beta": 109.4}, "sites": [["Sr", "4e", 0.3067, 0.1757, 0.4314], ["Ca", "2a", 0, 0, 0], ["Ca", "4e", 0.2526, 0.6698, 0.2525], ["Au", "4e", 0.0031, 0.127, 0.6274], ["Au", "4e", 0.4169, 0.5376, 0.6355]], "relaxed_in": "r²SCAN", "before_relaxation": {"source": "a calculated one from the Alexandria database", "space_group": "P2_1/c", "cell": {"a": 8.227, "b": 8.212, "c": 8.052, "beta": 109.55}, "sites": [["Sr", "4e", 0.3073, 0.1757, 0.4326], ["Ca", "2a", 0, 0, 0], ["Ca", "4e", 0.2527, 0.6677, 0.2524], ["Au", "4e", 0.0029, 0.1286, 0.6293], ["Au", "4e", 0.4172, 0.5394, 0.6391]]}}, "notes_on_the_results": {"notes": ["The relaxed crystal is itself among the listed phases, one from Alexandria.", "No lower state came from starting with parallel spins."]}, "run_times": {"relaxation_and_ground_state": ["The learned potential PET-MAD, first guess at the structure, which DFT may not use (18 atoms): 12 s on 4 vCPUs (AMD EPYC).", "r²SCAN single point (18 atoms, 3×3×3 k-mesh, spin-polarised): 35 s on 4 vCPUs (AMD EPYC).", "r²SCAN single point, 4 runs (18 atoms): from 10 s (72 k-points, light settings) to 20 s (72 k-points, spin-polarised, light settings) on 16 vCPUs (AMD EPYC), summing to 67 s.", "r²SCAN relaxation (18 atoms, 80 k-points, 4 steps): 17 s on 16 vCPUs (AMD EPYC).", "r²SCAN single point with band energies (18 atoms, 90 k-points, bands at 161 k-points): 36 s on 16 vCPUs (AMD EPYC).", "r²SCAN single point with density of states (18 atoms, 36 k-points, 288-point k-mesh for the density of states): 21 s on 16 vCPUs (AMD EPYC).", "r²SCAN+SOC single point with density of states (18 atoms, 36 k-points, 288-point k-mesh for the density of states): 88 s on 16 vCPUs (AMD EPYC).", "Together these used 64 vCPU-minutes."]}}